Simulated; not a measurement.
{"material": "amorphous Si₀.₇Zr₀.₃O₂ on Si", "family": "amorphous insulators on silicon, germanium and other cubic channels", "design": {"channel": "Si", "host": "Si", "guest": "Zr", "share": 0.3, "nitrogen": 0}, "what": "band alignment of amorphous Si₀.₇Zr₀.₃O₂ and Si(001), as the mean of 10 stacks", "method": "A stack is periodic, with two abrupt interfaces on Si(001), and has no native oxide, interlayer, hydrogen or fixed charge. The insulator has just enough extra anions to take the electrons of the faces' cut bonds. The insulator was melted and quenched between the faces by the learned potential PET-MAD, with every mass set to 25 u, under restraints that keep the channel whole, its back bonds free of anions, the anions apart and the film unpolarised. Then r²SCAN relaxed it for up to about eight steps at one k-point, with the channel's inner planes held, and lined up the two sides by the potentials at their atoms. The insulator's edges are medians over 6 cells of the glass alone, which PET-MAD quenched and r²SCAN relaxed. They are from PBE0 with 1/ε∞ of exact exchange, in one snapshot of PET-MAD's zero-point and 300 K vibrations. The channel's edges are HSE06's at r²SCAN's lattice, with the valence edge raised as spin–orbit coupling raises r²SCAN's. The code is our DFT code, but for the channel's lattice and spin–orbit shift and the glass's ε∞, which are VASP's. The optical permittivity is from r²SCAN in VASP.", "check_against_measurements": {"summary": "This method failed its check, against internal photoemission from one group on 12 channels and photoemission from seven groups on silicon. Between channels, a change in the insulator's conduction edge over the channel's valence edge was 0.68 eV off (root mean square), where 0.5 was allowed and predicting no change gives 0.70. A change of insulator was 0.69 eV off for electrons, against 0.64, and 0.87 for holes, against 0.92. Without silica, both were about twice as far off as predicting no change. Against internal photoemission, the conduction edges of insulators other than silica lay 0.5 eV too low on silicon, on average, and 0.5 eV too high on germanium. Barriers for holes were 0.7 eV too high on average, and Al₂O₃'s and HfO₂'s on silicon 0.9 to 2.3 eV too high. Nine of the alloy channels weren't compared, SiGe among them. The channel's gap, which the barrier for electrons subtracts, is unchecked, as are the density, the permittivity and the bonds.", "properties": {}}, "caveats": ["The potential feels no long-range field, and it sets where the ions near the interface end up, and so the interface's dipole. Melting eight pairs again in r²SCAN moved their mean barriers by up to 0.7 eV, and the standard errors leave that out.", "A stack has a gap if r²SCAN gives it over 0.3 eV at its one k-point. The others are averaged in, and the mean is unsound if they are the majority.", "By our own rule, a cell is partly crystallised if its cations' strongest Bragg peak is over half a perfect crystal's. Glassy ones have 0.15 to 0.4 of it, and some lie between.", "The hybrid's gaps of these glasses can miss those of real films by about 2 eV either way. Silica's is 9.9 eV against a measured 8.9 (Afanas'ev and Stesmans, 2000)."], "against_photoemission": "This very pair wasn't compared. In the check's SiO₂ on Si, the insulator's conduction edge over the channel's valence edge is 0.11 eV below the median of 3 series of measurements (whose values span 0.2 eV), and the barrier for holes is 1.13 eV above the median of 5 series of measurements (whose values span 0.5 eV). This design may miss by another amount.", "percent_of_stacks_with_a_gap": 100.0, "channel_gap_ev": 1.117, "values": {"electron_barrier_ev": 2.273, "hole_barrier_ev": 4.801, "insulator_gap_ev": 8.192, "density_g_cm3": 2.932, "optical_permittivity": 2.623}, "standard_errors_of_sampling": {"electron_barrier_ev": 0.147, "hole_barrier_ev": 0.115, "insulator_gap_ev": 0.126, "density_g_cm3": 0.053, "optical_permittivity": 0.034}, "standard_deviation_between_stacks_ev": 0.331, "with_the_glass_edges_from": {"r2scan": {"electron_barrier_ev": 0.999, "hole_barrier_ev": 2.939}, "hse06": {"electron_barrier_ev": 1.362, "hole_barrier_ev": 3.738}, "dielectric_dependent_pbe0_at_rest": {"electron_barrier_ev": 2.191, "hole_barrier_ev": 5.029}}, "partly_crystallised_but_counted_with_the_rest": {"stacks": "0 of 10", "cells_of_the_glass": "0 of 6"}, "definitions": "The barrier for holes is the channel's valence edge less the insulator's, and that for electrons is the insulator's conduction edge less the channel's. By our own rule, the glass's valence edge passes over one filled level for every 20 anions, which in oxides usually puts it 0.2 to 0.7 eV under the highest, and with nitrogen can put it further. Its conduction edge passes over up to as many empty levels that are spread over fewer than ten atoms.", "run_times": ["r²SCAN and HSE06 on the channel's crystal in our DFT code (8 atoms): 26 s on 16 vCPUs (Intel Xeon).", "melt, quench and vibrations of the glass with PET-MAD, 6 runs (111 atoms): 1,100 to 2,789 s each on 4 vCPUs (AMD EPYC, Intel Xeon).", "r²SCAN relaxation of the glass in our DFT code, 6 runs (111 atoms): 137 to 367 s each on 16 vCPUs (AMD EPYC, Intel Xeon).", "levels of the glass in our DFT code, once with HSE06 and twice with dielectric-dependent PBE0, 6 runs (111 atoms): 236 to 490 s each on 16 vCPUs (AMD EPYC, Intel Xeon).", "melt and quench of the insulator on the channel with PET-MAD, 10 runs (224 atoms): 1,197 to 2,901 s each on 16 vCPUs (AMD EPYC, Intel Xeon).", "r²SCAN relaxation of the stack in our DFT code, 10 runs (224 atoms): 91 to 194 s each on 16 vCPUs (AMD EPYC, Intel Xeon)."]}